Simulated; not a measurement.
{"formula": "BaGa2TeO6", "space_group": "C2/c", "property": "elastic stiffness", "method": {"name": "r²SCAN, from the stresses under strains of about 1% with the atoms relaxed, at 0 K", "program": "dft", "known_error": "In our tests of r²SCAN on semiconductors and insulators without moments, the bulk modulus was typically 6% from the measured one (167 crystals), and the shear modulus 4%, mostly too high (57)."}, "notes": ["The constants are the independent ones, in Voigt's notation, with x along a and y in the plane of a and b.", "The first three moduli are a polycrystal's, as Hill's means of Reuss's and Voigt's bounds, and they give the sound speeds and the Debye temperature. The hydrostatic bulk modulus is a single crystal's, in the limit of zero pressure. The minimum conductivity is Cahill's estimate of what vibrations alone would carry in the same solid fully disordered, at high temperature, and isn't the crystal's.", "An elastically stable crystal can still have unstable vibrations.", "The values leave out spin–orbit coupling.", "The remaining notes are on the crystal's structure and ground state.", "The gap in r²SCAN is typically 20 to 30% too narrow, by our tests."], "values": {"bulk_modulus_GPa": 59.0, "shear_modulus_GPa": 33.1, "young_modulus_GPa": 83.8, "poisson_ratio": 0.26, "elastically_stable": true, "elastic_constants_GPa": {"C11": 96.3, "C12": 44.0, "C13": 48.0, "C22": 60.0, "C23": 34.0, "C33": 170, "C44": 28.4, "C55": 41.8, "C66": 52.9, "C15": 14.4, "C25": -3.8, "C35": 12.0, "C46": -4.7}, "density_g_per_cm3": 5.32, "hydrostatic_bulk_modulus_GPa": 53.8, "bulk_modulus_bounds_GPa": [53.8, 64.2], "shear_modulus_bounds_GPa": [28.3, 37.9], "universal_anisotropy_index": 1.9, "bulk_over_shear_modulus": 1.78, "young_moduli_along_x_y_z_GPa": [54.9, 36.0, 140], "linear_compressibilities_along_x_y_z_per_TPa": [3.49, 12.7, 2.42], "longitudinal_sound_speed_km_per_s": 4.41, "transverse_sound_speed_km_per_s": 2.5, "mean_sound_speed_km_per_s": 2.78, "debye_temperature_K": 331, "minimum_lattice_thermal_conductivity_W_per_m_K": 0.84}, "structure": {"cell": {"a": 10.801, "b": 10.043, "c": 6.039, "beta": 107.36}, "sites": [["Ba", "4e", 0, 0.1554, 0.25], ["Ga", "8f", 0.2222, 0.0924, 0.816], ["Te", "4e", 0, 0.6346, 0.25], ["O", "8f", 0.1098, 0.3542, 0.0951], ["O", "8f", 0.1155, 0.2403, 0.6821], ["O", "8f", 0.1705, 0.0149, 0.0518]], "relaxed_in": "r²SCAN", "starting_structure": "a calculated one from the Alexandria database"}, "ground_state": {"method": "r²SCAN", "program": "dft", "energy_above_hull_meV_per_atom": 74, "magnetic_order": "none"}, "run_times": {"this_property": ["r²SCAN relaxation in a fixed cell for the elastic constants, 9 runs (20 atoms, 60 k-points): from 14 s (5 steps) to 36 s (8 steps) on 16 vCPUs (AMD EPYC), summing to 3.7 min."]}}